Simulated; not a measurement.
{"material": "Hf0.5Zr0.5O2 with Sr on 3.12% of the cation sites and W on 3.12% of the cation sites, stress-free", "series": ["Hf0.5Zr0.5O2 with 1 X on cation sites and 1 W on cation sites, in a cell of 32 formula units, stress-free: the element X changes", "Fluorite oxides with 1 Sr on cation sites and 1 W on cation sites, in a cell of 32 formula units, stress-free: the host changes", "Hf0.5Zr0.5O2 with n Sr on cation sites and n W on cation sites, in a cell of 32 formula units, stress-free: the number n changes"], "method": "Plane-wave PAW DFT in our DFT code, with static nuclei, in a neutral periodic cell of 32 formula units, Hf15Zr15SrWO64. Structures were searched with the learned potential PET-MAD, which also proposed the steps, and relaxed on r²SCAN+rVV10's forces at the k-point (¼, ¼, ¼). Values in r²SCAN, PBEsol and LDA are each relaxed again in that functional, on its own lattice, and HSE06's are single points on the r²SCAN+rVV10 structures. Energies, gaps and charges are taken on four k-points that include Γ, after a search for lower electronic states, which also tries spin in the main method, and in the others if the gap is narrow. A gap is between the last filled and the first empty level there, a defect's included. The smooth cutoff is centred at 570 eV, or 510 eV in HSE06. The cell's edges are free and its angles held. The polar phase's long axis is a, its polar and spacer layers alternate along b, and its polar axis is c. Space groups are those of the pure oxides. The starting state was tested for a plateau by relaxing its atoms further, towards 0.001 eV/Å, and then its cell if they moved, and any fall of over 0.5 meV per formula unit was kept. The reversed states and any minimum on a route weren't tested so. The cations are in one fixed quasi-random arrangement. Coordinations are Hoppe's effective ones, with their weighted bond lengths. The dopants' and vacancies' sites aren't searched again in the reversed state, so it can differ in energy. Uniform reversal is a climbing elastic band on which the rows of anions along c are held in step, as is the ions' net shift along a and b. The atoms are otherwise free. A barrier is its top over the starting state. That top wasn't tested for a second unstable direction, so a lower way may lie beside it. The polarisation is half the charge that a reversal moves along c, by Berry phases. Those phases, and the images' and the reversed state's energies, are at (¼, ¼, ¼). The steepest slope is the field along c at which the band's own path would run downhill throughout. Nothing is relaxed in a field, so it only estimates the intrinsic coercive field. Real films switch by nuclei and moving walls, at lower fields. The free path holds no atoms, and its barrier depends on the cell's size. It was searched with PET-MAD, on which its way between the saddles rests. The other methods have only the saddle that is highest in the main one.", "known_errors": ["The checks against measurements give mean differences, for r²SCAN+rVV10 unless another method is named. Our marks were set beforehand. A value's is in brackets, and changes between compositions or stresses have to be within 50% of their size, with 80% going the right way.", "The polarisation by the tetragonal route, against spontaneous ones inferred from Y-doped HfO2 films: 12% off on 3 values (mark 20%). This met our marks.", "That polarisation, against √3 times the remanent one of (111) HfO2 films with Ce, Y or Zr: 2.1 times as large on 5 values (mark 20%); the changes are 46% off; 2 of 2 go the right way. This missed our marks. A remanent value counts only the part of a film that is polar and switches.", "The steepest slope of a uniform reversal's energy against its polarisation, on the route where it's least, against the coercive fields along c of (111) HfO2 films with Ce, Y or Zr: 7.7 times as large on 5 values (mark 50%). This missed our marks. Films switch by nuclei and moving walls.", "Barriers have no measured values. Other dopants weren't checked, nor the effects of vacancies or strain.", "VASP's r²SCAN+rVV10 differs by 4% on 22 barriers (of 74 meV per formula unit on average).", "In undoped crystals, on 24 barriers (of 106 meV per formula unit on average), the differences from the RPA are 5% for r²SCAN+rVV10, 7% for r²SCAN, 5% for PBEsol, 9% for LDA and 12% for HSE06.", "The free path is searched twice, the second time harder, and the lower sound one is kept. ", "Our DFT code warns that the Berry phases' mesh is coarse, but 2×2×4 k-points changed 15 polarisations by 0.3% at most.", "Another quasi-random arrangement of the dopants changed 48 uniform barriers by 11% on average, and 37 meV per formula unit at most."], "doubts": ["Some of these results are doubtful; see the notes after them."], "starting_state": {"r²SCAN+rVV10": {"a_b_c_A": [5.264, 5.054, 5.08], "volume_per_cation_site_A3": 33.79, "by_element": {"Sr": {"coordination": 6.8, "bond_A": 2.381, "bader_charge_e": 1.59}, "Hf": {"coordination": 6.7, "bond_A": 2.132, "bader_charge_e": 2.73}, "Zr": {"coordination": 6.6, "bond_A": 2.142, "bader_charge_e": 2.69}, "W": {"coordination": 6.2, "bond_A": 1.969, "bader_charge_e": 3.13}, "O": {"coordination": 3.3, "bond_A": 2.129, "bader_charge_e": -1.34}}, "mean_anion_shifts_from_fluorite_A": {"tetragonal_along_a": 0.357, "polar_along_c": 0.282, "antipolar_along_c": 0.281}}, "gap_eV": {"r²SCAN+rVV10": 2.85, "HSE06": 3.9}}, "uniform_reversal": {"by the tetragonal structure": {"motion": "The threefold oxygens go back through their fluorite sites, and the same layers end polar.", "barrier_meV_per_formula_unit": {"r²SCAN+rVV10": 43.2, "r²SCAN": 43.5, "PBEsol": 42.6, "LDA": 44.4, "HSE06": 37.3}, "polarisation_uC_per_cm2": {"r²SCAN+rVV10": 52.6, "r²SCAN": 49.9, "PBEsol": 53.1, "LDA": 55.8}, "steepest_slope_as_a_field_there_and_back_MV_per_cm": {"r²SCAN+rVV10": [10.2, 10.4], "r²SCAN": [9.8, 8.8], "PBEsol": [10.6, 10.2], "LDA": [11.7, 11.7]}, "reversed_state's_energy_meV_per_formula_unit": {"r²SCAN+rVV10": -5.4, "r²SCAN": -5.1, "PBEsol": -4.6, "LDA": -5.1}, "r²SCAN+rVV10": {"tetragonal_minimum": "yes", "anions'_mean_travel_against_the_cations_A": 0.568, "effective_charge_of_an_anion_over_that_travel_e": -1.96, "images": {"charge_switched_uC_per_cm2": [0.0, 8.1, 16.2, 24.0, 31.7, 41.9, 51.9, 61.8, 70.7, 80.7, 89.2, 97.2, 105.3], "energy_meV_per_formula_unit": [0.0, 7.6, 23.9, 38.6, 43.1, 36.8, 30.7, 36.1, 39.5, 34.3, 19.1, 2.5, -5.4], "largest_force_left_eV_per_A": 0.04}}, "top": {"r²SCAN+rVV10": {"a_b_c_A": [5.263, 5.084, 5.088], "volume_per_cation_site_A3": 34.03, "by_element": {"Sr": {"coordination": 7.6, "bond_A": 2.418, "bader_charge_e": 1.59}, "Hf": {"coordination": 6.1, "bond_A": 2.116, "bader_charge_e": 2.73}, "Zr": {"coordination": 6.3, "bond_A": 2.136, "bader_charge_e": 2.69}, "W": {"coordination": 4.7, "bond_A": 1.863, "bader_charge_e": 3.12}, "O": {"coordination": 3.0, "bond_A": 2.114, "bader_charge_e": -1.34}}, "mean_anion_shifts_from_fluorite_A": {"tetragonal_along_a": 0.312, "polar_along_c": 0.104, "antipolar_along_c": 0.097}}, "gap_eV": {"r²SCAN+rVV10": 3.31, "HSE06": 4.36}}}, "with the layers changing roles": {"motion": "The spacer layers turn polar as the polar ones turn into spacers. Halfway is the Pbcn structure, or the tetragonal one where the antipolar shift vanishes.", "barrier_meV_per_formula_unit": {"r²SCAN+rVV10": 47.9, "r²SCAN": 44.1, "PBEsol": 46.7, "LDA": 45.4, "HSE06": 42.9}, "polarisation_uC_per_cm2": {"r²SCAN+rVV10": 52.6, "r²SCAN": 49.8, "PBEsol": 53.0, "LDA": 55.7}, "steepest_slope_as_a_field_there_and_back_MV_per_cm": {"r²SCAN+rVV10": [10.6, 9.4], "r²SCAN": [9.5, 7.9], "PBEsol": [11.1, 9.3], "LDA": [12.1, 11.1]}, "reversed_state's_energy_meV_per_formula_unit": {"r²SCAN+rVV10": 0.6, "r²SCAN": 1.0, "PBEsol": 0.5, "LDA": -0.2}, "antipolar_shift_near_halfway_A": {"r²SCAN+rVV10": 0.05, "r²SCAN": 0.05, "PBEsol": 0.03, "LDA": 0.01}, "r²SCAN+rVV10": {"anions'_mean_travel_against_the_cations_A": 0.566, "effective_charge_of_an_anion_over_that_travel_e": -1.96, "images": {"charge_switched_uC_per_cm2": [0.0, 2.8, 5.7, 10.0, 16.3, 24.2, 33.5, 40.8, 52.1, 62.8, 70.8, 78.2, 85.9, 92.7, 99.0, 105.1], "energy_meV_per_formula_unit": [0.0, 1.1, 4.6, 11.8, 25.6, 40.5, 47.8, 45.7, 42.2, 42.4, 40.7, 37.0, 29.5, 17.4, 5.7, 0.6], "largest_force_left_eV_per_A": 0.07}}, "top": {"r²SCAN+rVV10": {"a_b_c_A": [5.26, 5.085, 5.082], "volume_per_cation_site_A3": 33.98, "by_element": {"Sr": {"coordination": 7.6, "bond_A": 2.417, "bader_charge_e": 1.59}, "Hf": {"coordination": 6.2, "bond_A": 2.119, "bader_charge_e": 2.73}, "Zr": {"coordination": 6.3, "bond_A": 2.136, "bader_charge_e": 2.69}, "W": {"coordination": 4.8, "bond_A": 1.88, "bader_charge_e": 3.12}, "O": {"coordination": 3.0, "bond_A": 2.117, "bader_charge_e": -1.34}}, "mean_anion_shifts_from_fluorite_A": {"tetragonal_along_a": 0.308, "polar_along_c": 0.094, "antipolar_along_c": 0.093}}, "gap_eV": {"r²SCAN+rVV10": 3.18, "HSE06": 4.23}}}, "across the cation planes": {"motion": "The threefold oxygens go on through a plane of cations, by the Pbcm structure. That moves charge the opposite way to the other two routes.", "barrier_meV_per_formula_unit": {"r²SCAN+rVV10": 141.6, "r²SCAN": 154.4, "PBEsol": 144.0, "LDA": 140.1, "HSE06": 172.9}, "polarisation_uC_per_cm2": {"r²SCAN+rVV10": 67.7, "r²SCAN": 69.7, "PBEsol": 67.6, "LDA": 67.0}, "steepest_slope_as_a_field_there_and_back_MV_per_cm": {"r²SCAN+rVV10": [16.0, 17.4], "r²SCAN": [16.9, 18.2], "PBEsol": [16.5, 18.3], "LDA": [16.7, 18.6]}, "reversed_state's_energy_meV_per_formula_unit": {"r²SCAN+rVV10": 2.0, "r²SCAN": 2.6, "PBEsol": 1.9, "LDA": 1.2}, "r²SCAN+rVV10": {"anions'_mean_travel_against_the_cations_A": 0.702, "effective_charge_of_an_anion_over_that_travel_e": -2.04, "images": {"charge_switched_uC_per_cm2": [0.0, 8.2, 18.6, 32.6, 49.6, 68.9, 87.2, 102.9, 116.1, 127.2, 135.4], "energy_meV_per_formula_unit": [0.0, 8.9, 38.6, 84.3, 125.1, 141.4, 128.0, 90.2, 42.9, 11.0, 2.0], "largest_force_left_eV_per_A": 0.04}}, "top": {"r²SCAN+rVV10": {"a_b_c_A": [5.277, 4.99, 5.013], "volume_per_cation_site_A3": 33.0, "by_element": {"Sr": {"coordination": 6.9, "bond_A": 2.412, "bader_charge_e": 1.58}, "Hf": {"coordination": 6.3, "bond_A": 2.119, "bader_charge_e": 2.72}, "Zr": {"coordination": 6.2, "bond_A": 2.131, "bader_charge_e": 2.67}, "W": {"coordination": 5.7, "bond_A": 1.928, "bader_charge_e": 3.11}, "O": {"coordination": 3.0, "bond_A": 2.107, "bader_charge_e": -1.34}}, "mean_anion_shifts_from_fluorite_A": {"tetragonal_along_a": 0.374, "polar_along_c": 0.63, "antipolar_along_c": 0.628}}, "gap_eV": {"r²SCAN+rVV10": 2.79, "HSE06": 3.83}}}}, "easiest_uniform_route": {"r²SCAN+rVV10": "by the tetragonal structure", "r²SCAN": "by the tetragonal structure or with the layers changing roles (within 2 meV)", "PBEsol": "by the tetragonal structure", "LDA": "by the tetragonal structure or with the layers changing roles (within 2 meV)", "HSE06": "by the tetragonal structure"}, "lowest_free_path_found": {"search": "PET-MAD relaxed 14 paths, towards 3 reversed states. The one that was kept, by its r²SCAN+rVV10 top, began as the route by the tetragonal structure, taken as a moving front. It has 2 high summits in PET-MAD, of which r²SCAN+rVV10 refined 1.", "barrier_meV_per_formula_unit": {"r²SCAN+rVV10": 31.1, "r²SCAN": 32.1, "PBEsol": 30.5, "HSE06": 30.1}, "note": "Its rows of oxygen are in step at its top, as at a saddle of uniform reversal, though a single atom can lead the motion there. That top is lower than the bands above found.", "r²SCAN+rVV10": {"barrier_eV_per_cell": 1.0, "rows_of_oxygen_at_the_top": {"under a fifth of the way": 0, "on their way": 8, "over four fifths of the way": 0}}, "top": {"r²SCAN+rVV10": {"a_b_c_A": [5.21, 5.09, 5.08], "volume_per_cation_site_A3": 33.68, "by_element": {"Sr": {"coordination": 7.9, "bond_A": 2.423, "bader_charge_e": 1.59}, "Hf": {"coordination": 6.5, "bond_A": 2.134, "bader_charge_e": 2.74}, "Zr": {"coordination": 6.6, "bond_A": 2.147, "bader_charge_e": 2.7}, "W": {"coordination": 4.3, "bond_A": 1.833, "bader_charge_e": 3.09}, "O": {"coordination": 3.2, "bond_A": 2.126, "bader_charge_e": -1.35}}, "mean_anion_shifts_from_fluorite_A": {"tetragonal_along_a": 0.264, "polar_along_c": 0.009, "antipolar_along_c": 0.01}}, "gap_eV": {"r²SCAN+rVV10": 3.29, "HSE06": 4.35}}}, "changes": {"from": "Hf0.5Zr0.5O2, stress-free", "the barrier to uniform reversal by the tetragonal structure, in meV per formula unit": {"r²SCAN+rVV10": -19.0, "r²SCAN": -17.6, "PBEsol": -16.6, "LDA": -12.5, "HSE06": -22.1, "methods_agree_on_the_sign": "yes"}, "the barrier to uniform reversal with the layers changing roles, in meV per formula unit": "Not compared, as the two cases' bands pass by different structures halfway.", "the barrier to uniform reversal across the cation planes, in meV per formula unit": {"r²SCAN+rVV10": -6.6, "r²SCAN": -7.4, "PBEsol": -8.4, "LDA": -8.2, "HSE06": -8.6, "methods_agree_on_the_sign": "yes"}, "the barrier on the lowest free path found, in meV per formula unit": {"r²SCAN+rVV10": -25.7, "r²SCAN": -29.3, "PBEsol": -25.8, "methods_agree_on_the_sign": "yes among these, but there is no value in LDA", "note": "The two paths lead to different reversed states, by different routes, which the methods can rank differently. The two paths differ in kind, as only one has its rows in step at its top."}, "the polarisation that reverses by the tetragonal structure, in μC/cm²": {"r²SCAN+rVV10": -1.2, "r²SCAN": -2.1, "PBEsol": -1.4, "LDA": -0.9, "methods_agree_on_the_sign": "yes"}, "the polarisation that reverses across the cation planes, in μC/cm²": {"r²SCAN+rVV10": 0.4, "r²SCAN": 1.2, "PBEsol": 0.6, "LDA": 0.3, "methods_agree_on_the_sign": "too close to tell"}}, "r²SCAN+rVV10_structure_at_the_top_by_the_tetragonal_structure": {"cell_A": [[10.525, 0.0, 0.0], [0.0, 10.168, 0.0], [0.0, 0.0, 10.177]], "fractional_positions": {"Sr": "0.0044 0.0013 0.0136", "Hf": "0.0063 0.0034 0.5154; 0.9967 0.2492 0.7630; 0.9945 0.5071 0.5234; 0.9949 0.7509 0.2664; 0.2629 0.2368 0.5090; 0.2555 0.7421 0.5081; 0.5024 0.2453 0.2646; 0.4938 0.2426 0.7596; 0.5103 0.5094 0.0054; 0.5146 0.4916 0.5097; 0.5023 0.7512 0.2533; 0.7450 0.0006 0.7674; 0.7566 0.2473 0.0080; 0.7629 0.2452 0.5177; 0.7574 0.7561 0.0115", "Zr": "0.9870 0.2456 0.2649; 0.9979 0.5036 0.0141; 0.0031 0.7530 0.7714; 0.2384 0.0063 0.2586; 0.2450 0.0008 0.7573; 0.2574 0.2423 0.9997; 0.2441 0.4966 0.7600; 0.2638 0.7540 0.0133; 0.5040 0.0048 0.0130; 0.5094 0.9941 0.5077; 0.4870 0.7412 0.7526; 0.7451 0.0090 0.2572; 0.7414 0.5073 0.2622; 0.7440 0.5079 0.7653; 0.7571 0.7559 0.5180", "W": "0.2271 0.4954 0.2638", "O": "0.1480 0.1470 0.1449; 0.1036 0.1350 0.3894; 0.1518 0.1253 0.6298; 0.1238 0.1479 0.8752; 0.0763 0.4010 0.1736; 0.1690 0.3882 0.3991; 0.0902 0.3843 0.6500; 0.1606 0.3968 0.9127; 0.1606 0.6213 0.1522; 0.0955 0.6291 0.3962; 0.1483 0.6309 0.6441; 0.1003 0.6387 0.9061; 0.1154 0.8644 0.1651; 0.1667 0.8927 0.4155; 0.0888 0.8883 0.6575; 0.1655 0.8771 0.8926; 0.3949 0.1421 0.1338; 0.3582 0.1054 0.3884; 0.4005 0.1141 0.6347; 0.3609 0.1116 0.8860; 0.3216 0.3910 0.1609; 0.4155 0.3500 0.4112; 0.3371 0.3537 0.6571; 0.4118 0.3613 0.9065; 0.4095 0.6406 0.1191; 0.3328 0.6017 0.3650; 0.3958 0.6119 0.6194; 0.3533 0.6171 0.8776; 0.3565 0.8851 0.1509; 0.4156 0.8400 0.4124; 0.3383 0.8557 0.6538; 0.4136 0.8581 0.9054; 0.6405 0.1369 0.1360; 0.6059 0.1255 0.3851; 0.6502 0.1277 0.6369; 0.6038 0.1390 0.8883; 0.5733 0.3968 0.1614; 0.6641 0.3792 0.4059; 0.5905 0.3832 0.6594; 0.6624 0.3958 0.9130; 0.6519 0.6343 0.1337; 0.5903 0.6208 0.3783; 0.6460 0.6263 0.6316; 0.6044 0.6394 0.8827; 0.5995 0.8894 0.1548; 0.6605 0.8818 0.4010; 0.5932 0.8804 0.6555; 0.6566 0.8986 0.9137; 0.8778 0.1323 0.1483; 0.8541 0.1136 0.3953; 0.9046 0.1309 0.6349; 0.8496 0.1286 0.8772; 0.8316 0.3724 0.1506; 0.9151 0.3612 0.4124; 0.8414 0.3738 0.6540; 0.9133 0.3598 0.9075; 0.9023 0.6220 0.1494; 0.8448 0.6142 0.4014; 0.8971 0.6272 0.6504; 0.8496 0.6092 0.9038; 0.8461 0.8640 0.1587; 0.9159 0.8604 0.4079; 0.8433 0.8829 0.6421; 0.8863 0.8557 0.8862"}}, "notes_on_the_results": {"doubts": ["The free path reaches the same state as the route by the tetragonal structure over a lower top whose rows are also in step, so that band's barrier may be only an upper bound. The rest of the free path needn't be uniform, though.", "In LDA no saddle was found near the free path's top, so it has no value there."]}, "run_times": ["tighter r²SCAN+rVV10 relaxations of the phases in our DFT code, 14 runs (96 atoms): 57 to 88 s each on 8 vCPUs (AMD EPYC 9755).", "one route's r²SCAN+rVV10 relaxations and elastic bands in our DFT code, with starts and steps from PET-MAD, 4 runs (96 atoms): 728 to 2,432 s each on 8 vCPUs (AMD EPYC 9755).", "a search for paths with PET-MAD, and its r²SCAN+rVV10 saddles in our DFT code, 2 runs (96 atoms): 1,105 to 2,067 s each on 16 vCPUs (AMD EPYC 9755, Intel Xeon 6975P-C).", "r²SCAN+rVV10 single points in our DFT code, with a search for lower electronic states and Bader charges (96 atoms): 1,645 s on 8 vCPUs (AMD EPYC 9755).", "the phases, bands and saddle relaxed again in r²SCAN, in our DFT code, with steps from PET-MAD (96 atoms): 2,679 s on 8 vCPUs (AMD EPYC 9755).", "tighter r²SCAN relaxations of the phases in our DFT code (96 atoms): 209 s on 8 vCPUs (AMD EPYC 9755).", "r²SCAN single points in our DFT code, with a search for lower electronic states (96 atoms): 690 s on 8 vCPUs (AMD EPYC 9755).", "the phases, bands and saddle relaxed again in PBEsol, in our DFT code, with steps from PET-MAD (96 atoms): 1,914 s on 8 vCPUs (AMD EPYC 9755).", "tighter PBEsol relaxations of the phases in our DFT code (96 atoms): 258 s on 8 vCPUs (AMD EPYC 9755).", "PBEsol single points in our DFT code, with a search for lower electronic states (96 atoms): 218 s on 8 vCPUs (AMD EPYC 9755).", "the phases, bands and saddle relaxed again in LDA, in our DFT code, with steps from PET-MAD (96 atoms): 2,008 s on 8 vCPUs (AMD EPYC 9755).", "tighter LDA relaxations of the phases in our DFT code (96 atoms): 209 s on 8 vCPUs (AMD EPYC 9755).", "LDA single points in our DFT code, with a search for lower electronic states (96 atoms): 138 s on 8 vCPUs (AMD EPYC 9755).", "HSE06 single points in our DFT code, with a search for lower electronic states (96 atoms): 70 s on one H100.", "r²SCAN+rVV10 single points in our DFT code, with a search for lower electronic states and Berry phases (96 atoms): 2,531 s on 8 vCPUs (AMD EPYC 9755).", "r²SCAN single points in our DFT code, with a search for lower electronic states and Berry phases (96 atoms): 2,280 s on 8 vCPUs (AMD EPYC 9755).", "PBEsol single points in our DFT code, with a search for lower electronic states and Berry phases (96 atoms): 759 s on 8 vCPUs (AMD EPYC 9755).", "LDA single points in our DFT code, with a search for lower electronic states and Berry phases (96 atoms): 612 s on 8 vCPUs (AMD EPYC 9755).", "r²SCAN+rVV10 single points in our DFT code, with a search for lower electronic states, 2 runs (96 atoms): 306 to 313 s each on 8 vCPUs (AMD EPYC 9755)."]}